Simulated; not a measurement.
{"formula": "Ba2YCu4O8", "space_group": "Cmmm", "property": "the elastic constants, and the bulk, shear and Young's moduli, in a hybrid", "method": {"name": "small strains in a hybrid, starting from the crystal as relaxed in r²SCANh", "program": "dft", "run_in": "r²SCANh", "by_quantity": ["bulk modulus: r²SCANh, Hill's mean"], "in_general": "The crystal is strained slightly along each independent direction, in the hybrid that relaxed it and its own magnetic order. Each cell's atoms are relaxed on a coarse k-mesh, and r²SCAN's change of stress on a fine one corrects for that, except in a magnetic or correlated insulator, or where a strain nearly closes r²SCAN's gap. The moduli are Hill's means at 0 K. The DFT code relaxes the crystal and each strained cell's atoms, and gives the stresses. Our own scripts combine them and fit the constants.", "caveats": ["Those differ slightly, which adds to the error of any difference between the runs, and can by itself fail a check."]}, "caution": "Some of these results are doubtful; see the notes after them.", "structure": {"cell": {"a": 3.838, "b": 27.192, "c": 3.86}, "sites": [["Ba", "4i", 0, 0.1336, 0], ["Y", "2a", 0, 0, 0], ["Cu", "4j", 0, 0.2871, 0.5], ["Cu", "4j", 0, 0.4399, 0.5], ["O", "4i", 0, 0.4473, 0], ["O", "4j", 0, 0.0523, 0.5], ["O", "4j", 0, 0.2186, 0.5], ["O", "4j", 0, 0.3535, 0.5]], "relaxed_in": "r²SCANh", "starting_structure": "a measured one from the Crystallography Open Database"}, "values": {"bulk_modulus_in_GPa": 118, "shear_modulus_in_GPa": 48, "Young's_modulus_in_GPa": 127}, "notes_on_the_results": {"notes": ["The DFT code strained the relaxed crystal in r²SCANh. Its largest moment is 0.63 μB. Its stresses are corrected for a coarse k-mesh by runs of r²SCAN. r²SCAN has next to no gap there, so a second coarse mesh checks that correction. With unscreened exchange a metal's shear constants may be further off.", "Elastic constants in GPa (atoms relaxed under strains of about 2%, x along a and y in the plane of a and b, averaged over magnetic domains): C₁₁ = 295, C₁₂ = 74.0, C₁₃ = 112, C₂₂ = 151, C₂₃ = 54.1, C₃₃ = 208, C₄₄ = 12.7, C₅₅ = 88.0, C₆₆ = 61.1.", "A polycrystal, by Hill's mean: bulk modulus 118 GPa, shear modulus 48.1 GPa, Young's modulus 127 GPa, Poisson's ratio 0.32. The crystal is so anisotropic that the mean is only a rough guide, since Reuss's and Voigt's bounds put the shear modulus between 36.2 and 59.9 GPa.", "A strain moves atoms by up to 0.13 Å, so a constant may depend on the strain's size.", "With 16 k-points on the coarse mesh in place of 9, the bulk and shear moduli are 119 and 48.0 GPa, and single strains' stiffnesses move by up to 2%.", "Held at r²SCANh's lattice and not its own, and with its atoms relaxed, r²SCAN gives a bulk modulus of 118 GPa and a shear modulus of 49.7 GPa."], "on_the_method": {"caveats": ["The DFT code strained the relaxed crystal in r²SCANh. Its largest moment is 0.63 μB. Its stresses are corrected for a coarse k-mesh by runs of r²SCAN.", "r²SCAN has next to no gap there, so a second coarse mesh checks that correction. With unscreened exchange a metal's shear constants may be further off.", "With 16 k-points on the coarse mesh in place of 9, the bulk and shear moduli are 119 and 48.0 GPa, and single strains' stiffnesses move by up to 2%."]}}, "run_times": {"this_calculation": ["r²SCAN relaxation in a fixed cell for the elastic constants, 18 runs (30 atoms, 324 k-points, spin-polarised): from 11 min to 42 min (both of those: 6 steps) on 16 vCPUs, summing to 5.6 h.", "r²SCANh relaxation in a fixed cell for the elastic constants, 9 runs (30 atoms, 9 k-points, spin-polarised): from 2.5 min (9 steps) to 5.2 min (10 steps) on 16 vCPUs, summing to 33 min.", "r²SCAN single point for the elastic constants, 26 runs (30 atoms, spin-polarised): from 14 s (9 k-points) to 42 s (16 k-points) on 4 vCPUs, summing to 12 min.", "r²SCAN single point for the elastic constants, 8 runs (30 atoms, 16 k-points, spin-polarised): 10 to 18 s each on 16 vCPUs, summing to 1.9 min.", "r²SCAN single point for the elastic constants, 10 runs (30 atoms, 324 k-points, spin-polarised): 2.9 to 11 min each on 16 vCPUs, summing to 60 min.", "r²SCANh single point for the elastic constants, 8 runs (30 atoms, 16 k-points, spin-polarised): 1.8 to 4.4 min each on 16 vCPUs, summing to 24 min.", "Together these used 122 vCPU-hours."]}}